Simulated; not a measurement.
{"formula": "CoRuAsO6", "space_group": "P-31c", "property": "relaxed structure and formation energy", "method": {"name": "r²SCAN+U (U = 2.3 eV on Co)", "program": "dft", "known_error": "On oxides and halides with a U in our tests, it missed measured formation enthalpies by 0.03 eV per atom and volumes by 1% on average. Its competing phases and elements may have used any of our builds. Put on one zero, their energies agreed within 0.13 meV per atom in nine of ten, but about one magnetic run in fifty ended in another state."}, "notes": ["A learned potential took the relaxation's first steps, and DFT finished it. No distortion of lower symmetry was looked for, except any that an order of spins or orbitals brings, so the crystal may be unstable against one.", "The hull is built from a list of measured and predicted phases of these elements, in the same method. Most of those were relaxed by a learned potential and then loosely by DFT, which in a few left the potential's cell as it was.", "The energies of the metals with a U, and of O₂, F₂ and Cl₂, each have a shift that is fitted to measured formation enthalpies.", "Our list of phases has no other structure of this formula, so none was compared.", "Its gap is called direct or indirect in the zone of the magnetic cell, which is twice as large as the crystal's primitive cell and folds its bands.", "The calculation leaves out spin–orbit coupling, which is strong on Ru, and can change or remove the moments, and with them the order and any gap.", "r²SCAN+U can choose the wrong magnetic order, or give one to a crystal that really has none."], "caution": "Some of these results are doubtful; see the notes after them.", "structure": {"cell": {"a": 4.949, "c": 8.8}, "sites": [["Co", "2b", 0, 0, 0], ["Ru", "2c", "1/3", "2/3", 0.25], ["As", "2d", "2/3", "1/3", 0.25], ["O", "12i", 0.0163, 0.3642, 0.6349]], "relaxed_in": "r²SCAN+U (U = 2.3 eV on Co)", "before_relaxation": {"source": "a calculated one from the Alexandria database", "space_group": "P-31c", "cell": {"a": 5.026, "c": 8.916}, "sites": [["Co", "2b", 0, 0, 0], ["Ru", "2c", "1/3", "2/3", 0.25], ["As", "2d", "2/3", "1/3", 0.25], ["O", "12i", 0.0153, 0.3619, 0.6347]]}}, "values": {"formation_energy_eV_per_atom": -1.308, "energy_above_hull_meV_per_atom": 32, "band_gap_eV": 0.83, "gap_is_direct": false, "least_direct_gap_eV": 0.96, "density_g_per_cm3": 5.89, "volume_Å3_per_atom": 10.37, "magnetic_order": "antiferromagnetic", "kind_of_order_is_decided_in_this_method": false, "net_moment_μB_per_formula_unit": 0.0, "dimensions_of_bonding": 3, "is_polar": false, "nearest_neighbours_Å": {"As–O": 1.84, "Ru–O": 1.94, "Co–O": 2.13}, "neighbours": {"Co": "6 O at 2.13 Å [CoO₆ octahedron]", "Ru": "6 O at 1.94 Å [RuO₆ octahedron, angles 79 to 95°]", "As": "6 O at 1.84 Å [AsO₆ octahedron, angles 85 to 93°]", "O": "1 As at 1.84 Å, 1 Ru at 1.94 Å and 1 Co at 2.13 Å"}, "shortest_distances_of_other_pairs_Å": {"Co–Ru": 3.61}, "lowest_mixture_of_other_formulas": [{"formula": "CoAs2O6", "space_group": "P-31m", "share_of_atoms": 0.5, "formation_energy_eV_per_atom": -1.44, "structure_is_from": "the Materials Project"}, {"formula": "CoRu2O6", "space_group": "P4_2/mnm", "share_of_atoms": 0.5, "formation_energy_eV_per_atom": -1.24, "structure_is_by_analogy": true}], "energy_above_that_mixture_meV_per_atom": 32}, "notes_on_the_results": {"notes": ["Through its 6 O, Co shares corners with 6 Ru and 6 As. Through its 6 O, Ru shares edges with 3 As, and corners with 6 Co. Through its 6 O, As shares edges with 3 Ru, and corners with 6 Co.", "The formation energy is relative to Co's fitted energy, hcp Ru, black As (not its usual form) and O₂'s fitted energy.", "The magnetic order is undecided, since the states that were compared may fill their orbitals differently.", "In its magnetic order, a distortion strains the crystal by up to 0.2%, which is averaged out in the structure that is given.", "Occupations of the d shells' natural orbitals, out of 1 for each spin, with U = 2.3 eV on Co: Co, majority 1.00, 0.99 × 3, 0.98 and minority 0.99, 0.98, 0.10 × 2, 0.04.", "The electrons with a U may settle in several states, and this is the lowest that a search found in this cell.", "The crystal has moments on Ru, which has no U, and in our tests on such compounds the gap in r²SCAN+U was typically a third of HSE06's."]}, "run_times": {"relaxation_and_ground_state": ["The learned potential PET-OMat, first guess at the structure, which DFT may not use (18 atoms): 12 s on 4 vCPUs (Intel Xeon).", "r²SCAN+U single point, 9 runs: from 11 s (18 atoms, 144 k-points, light settings) to 32 s (36 atoms, 16 k-points, spin-polarised, light settings) on 4 vCPUs (AMD EPYC), summing to 2.9 min.", "r²SCAN+U single point, 9 runs (spin-polarised): from 8 s (18 atoms, 144 k-points, light settings) to 38 s (36 atoms, 72 k-points, light settings) on 16 vCPUs, summing to 3.3 min.", "r²SCAN+U search for the lowest filling of the orbitals, 2 runs (spin-polarised, light settings): 48 s (18 atoms, 18 k-points) and 66 s (36 atoms, 12 k-points) on 4 vCPUs (AMD EPYC).", "r²SCAN+U relaxation, 2 runs (spin-polarised, 6 steps): 14 s (18 atoms, 144 k-points) and 41 s (36 atoms, 54 k-points) on 16 vCPUs (AMD EPYC).", "r²SCAN+U single point with band energies, 2 runs (36 atoms, 108 k-points, spin-polarised): 58 s (bands at 36 k-points) and 93 s (bands at 131 k-points) on 16 vCPUs (AMD EPYC).", "Together these used 2.1 vCPU-hours."]}}